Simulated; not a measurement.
{"formula": "C11H8Br2", "space_group": "P-1", "property": "Bader charges", "method": {"name": "r²SCAN+rVV10, with Bader's analysis of the density", "program": "our DFT code", "known_error": "In our tests on over 100 crystals, our DFT code's and VASP's mean charges of an element differed by 0.01 e in the median, and by about 0.3 e at most, in perchlorates, where our DFT code's match a calculation with all the electrons."}, "notes": ["Sites are numbered by element in the order of the structure's list, and are given only where an element's atoms differ by 0.05 e or more.", "A Bader charge is not an oxidation state: in a salt it's usually smaller, and in an alloy it also counts how the atoms share the space.", "Our own script averages the atoms' charges, and gives any maximum of the density on a bond between two like atoms of a non-metal or metalloid to those atoms.", "The remaining notes are on the crystal's structure and ground state.", "In a crystal of molecules, the gap in r²SCAN+rVV10 was typically 35 to 45% narrower than by G₀W₀ in our tests."], "structure": {"cell": {"a": 6.816, "b": 8.274, "c": 8.528, "alpha": 91.63, "beta": 101.11, "gamma": 94.83}, "sites": [["C", "2i", 0.017, 0.146, 0.2693], ["C", "2i", 0.03, 0.2894, 0.8605], ["C", "2i", 0.0388, 0.7819, 0.8788], ["C", "2i", 0.0908, 0.2146, 0.0075], ["C", "2i", 0.1444, 0.6336, 0.1736], ["C", "2i", 0.1928, 0.0735, 0.3056], ["C", "2i", 0.207, 0.5488, 0.3226], ["C", "2i", 0.2184, 0.7052, 0.9157], ["C", "2i", 0.2709, 0.1387, 0.0487], ["C", "2i", 0.2686, 0.6333, 0.0582], ["C", "2i", 0.3206, 0.07, 0.1943], ["H", "2i", 0.0821, 0.8497, 0.6455], ["H", "2i", 0.0839, 0.5031, 0.3778], ["H", "2i", 0.2333, 0.0177, 0.4193], ["H", "2i", 0.304, 0.454, 0.3082], ["H", "2i", 0.3137, 0.7021, 0.8277], ["H", "2i", 0.3699, 0.1349, 0.9638], ["H", "2i", 0.4056, 0.5728, 0.0862], ["H", "2i", 0.4585, 0.0109, 0.2235], ["Br", "2i", 0.1982, 0.2861, 0.7063], ["Br", "2i", 0.3798, 0.6992, 0.4916]], "relaxed_in": "r²SCAN+rVV10", "starting_structure": "a measured one from the Crystallography Open Database"}, "values": {"mean_charges_e": {"C": -0.02, "H": 0.07, "Br": -0.14}, "charges_of_unlike_sites_e": {"C1": -0.04, "C2": -0.1, "C3": -0.01, "C4": 0.02, "C5": 0.05, "C6": -0.03, "C7": -0.02, "C8": -0.03, "C9": -0.04, "C10": -0.03, "C11": -0.04, "Br1": -0.08, "Br2": -0.19}, "mean_basin_volumes_Å3": {"C": 10.2, "H": 6.7, "Br": 34.6}}, "ground_state": {"method": "r²SCAN+rVV10", "program": "our DFT code", "energy_above_hull_meV_per_atom": 139, "magnetic_order": "none"}, "run_times": {"this_property": ["Our DFT code, r²SCAN+rVV10 single point with Bader charges (42 atoms, 90 k-points): 24 s on 16 vCPUs (AMD EPYC)."]}}